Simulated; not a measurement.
{"formula": "Y3Pt2Al3", "space_group": "Pnma", "property": "relaxed structure and formation energy", "method": {"name": "r²SCAN", "program": "dft", "known_error": "On alloys and other crystals with few anions or none in our tests, it missed measured formation enthalpies by 0.05 eV per atom and volumes by 1.5% on average. Its competing phases and elements may have used any of our builds. Put on one zero, their energies agreed within 0.13 meV per atom in nine of ten, but about one magnetic run in fifty ended in another state."}, "notes": ["A learned potential took the relaxation's first steps, and DFT finished it. No distortion of lower symmetry was looked for, except any that an order of spins or orbitals brings, so the crystal may be unstable against one.", "The values with spin–orbit coupling rest on a further run, with no atom moved. All the others leave it out.", "The hull is built from a list of measured and predicted phases of these elements, in the same method. Most of those were relaxed by a learned potential and then loosely by DFT, which in a few left the potential's cell as it was.", "In our tests the cohesive energies of 22 transition metals missed by 0.4 eV per atom on average, and a compound carries its elements' errors in proportion.", "The states at the Fermi level are averaged over about 0.1 eV.", "A label such as Y1 counts that element's sites, in the structure's order.", "The formation energy is relative to hcp Y (ferromagnetic in r²SCAN, unlike the real metal; the moments lower that metal by about 40 meV per Y atom), fcc Pt and fcc Al.", "Our list of phases has no other structure of this formula, so none was compared."], "values": {"formation_energy_eV_per_atom": -0.992, "energy_above_hull_meV_per_atom": 59, "cohesive_energy_eV_per_atom": 5.3, "band_gap_eV": 0.0, "states_at_fermi_level_per_eV_per_atom": 0.74, "unenhanced_sommerfeld_coefficient_mJ_per_K2_per_mol_of_atoms": 1.74, "density_g_per_cm3": 7.19, "volume_Å3_per_atom": 21.3, "magnetic_order": "none", "formation_energy_with_spin_orbit_eV_per_atom": -0.989, "band_gap_with_spin_orbit_eV": 0.0, "states_at_fermi_level_with_spin_orbit_per_eV_per_atom": 0.73, "dimensions_of_bonding": 3, "is_polar": false, "nearest_neighbours_Å": {"Pt–Al": 2.52, "Y–Pt": 3.01, "Y–Al": 3.02}, "neighbours": {"Y1": "5 Al at 3.02 to 3.20 Å, 4 Pt (2 at 3.09 and 2 at 3.15 Å) and 6 Y (2 at 3.65, 2 at 3.75 and 2 at 3.81 Å)", "Y2": "4 Pt at 3.01 to 3.57 Å, 7 Al at 3.05 to 3.37 Å and 4 Y at 3.61 to 3.81 Å", "Pt": "4 Al (2 at 2.52, 1 at 2.58 and 1 at 2.59 Å) and 5 Y at 3.01 to 3.20 Å", "Al1": "2 Pt at 2.59 Å (112° apart) and 7 Y at 3.02 to 3.17 Å", "Al2": "3 Pt (2 at 2.52 and 1 at 2.58 Å), 6 Y at 3.13 to 3.37 Å and 3 Al (2 at 3.22 and 1 at 3.36 Å)"}, "shortest_distances_of_other_pairs_Å": {"Pt–Pt": 3.83}, "lowest_mixture_of_other_formulas": [{"formula": "YPtAl", "space_group": "Pnma", "share_of_atoms": 0.75, "formation_energy_eV_per_atom": -1.241, "structure_is_from": "the Materials Project"}, {"formula": "YAl", "space_group": "Pbcm", "share_of_atoms": 0.25, "formation_energy_eV_per_atom": -0.479, "structure_is_by_analogy": true}], "energy_above_that_mixture_meV_per_atom": 59}, "structure": {"cell": {"a": 8.066, "b": 14.903, "c": 5.669}, "sites": [["Y", "4c", 0.1836, 0.25, 0.1295], ["Y", "8d", 0.0399, 0.1106, 0.6171], ["Pt", "8d", 0.1025, 0.6058, 0.8742], ["Al", "4c", 0.3371, 0.25, 0.6147], ["Al", "8d", 0.1813, 0.0352, 0.1135]], "relaxed_in": "r²SCAN", "before_relaxation": {"source": "a calculated one from the Alexandria database", "space_group": "Pnma", "cell": {"a": 8.114, "b": 14.895, "c": 5.687}, "sites": [["Y", "4c", 0.184, 0.25, 0.1281], ["Y", "8d", 0.0391, 0.1115, 0.6161], ["Pt", "8d", 0.1014, 0.6058, 0.8739], ["Al", "4c", 0.3351, 0.25, 0.6162], ["Al", "8d", 0.1828, 0.0352, 0.1117]]}}, "notes_on_the_results": {"notes": ["No lower state came from starting with parallel or opposed spins."]}, "run_times": {"relaxation_and_ground_state": ["The learned potential PET-MAD, first guess at the structure, which DFT may not use (32 atoms): 13 s on 4 vCPUs (Intel Xeon).", "r²SCAN single point, 14 runs: from 6 s (32 atoms, 48 k-points, light settings) to 2.6 min (64 atoms, 24 k-points, spin-polarised, light settings) on 16 vCPUs, summing to 12 min.", "r²SCAN relaxation (32 atoms, 60 k-points, 6 steps): 1.8 min on 16 vCPUs (Intel Xeon).", "r²SCAN single point with band energies (32 atoms, 72 k-points, bands at 90 k-points): 1.9 min on 16 vCPUs (Intel Xeon).", "r²SCAN single point with density of states (32 atoms, 30 k-points, 240-point k-mesh for the density of states): 36 s on 16 vCPUs (Intel Xeon).", "r²SCAN+SOC single point with density of states (32 atoms, 30 k-points, 240-point k-mesh for the density of states): 48 s on 16 vCPUs (AMD EPYC).", "Together these used 4.5 vCPU-hours."]}}